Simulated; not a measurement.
{"series": "Ir(CH2CHCCH2)(Cp)* → Ir(Cp)* + CH2CHCCH2* (Cp is cyclopentadienyl, C5H5), on the clean faces of conductors", "what_changes": "the face", "about": "These values are gathered from the members' own records, and the series may have further members that aren't given here. A pair of members is compared in the methods that have both. The methods disagree on it if two put it in opposite orders, each by more than any stated margin, and it's otherwise too close to tell if one is within that margin. Signs are counted likewise. A percentage is null where the mean size is within the margin. Agreement between methods doesn't show that they're right.", "quantities": [{"quantity": "the reaction's energy, in eV", "methods_and_checks": ["Plane-wave PAW DFT. rev-vdW-DF2 made the structures and vibrations, from starts that learned potentials proposed, and r²SCAN+rVV10, optB88-vdW and RPBE are single points on those structures. optB88-vdW is close kin to rev-vdW-DF2, so their agreement shows little, and RPBE has no dispersion, so it binds large fragments too weakly. A star marks what is adsorbed. Each fragment is alone in its cell on a clean face, where a film that grows is crowded and rough. Energies are electronic, with no zero-point energy unless they say so. Against 9 binding energies of H, O and small molecules on Ru, Rh and Ir, derived from measurements, the mean absolute error was 0.33 eV (29% of the mean size) in rev-vdW-DF2, 0.49 (43%) in r²SCAN+rVV10, 0.33 (29%) in optB88-vdW and 0.29 (25%) in RPBE. In rev-vdW-DF2, all of them were too strong. RPBE's error is mostly that of NH₃ and two alkanes, which it binds too weakly or not at all. In rev-vdW-DF2, 7 differences between them of over 0.2 eV (0.61 on average) were 25% off, and 100% had the right sign. So rev-vdW-DF2 missed our pass mark (0.2 eV and 25%, with differences under 50% off and 85% right in sign). Trends between faces are barely tested. No measured case had a halogen, a precursor or a large ligand, or was on Mo or a compound. In all 26 whole reactions that were checked against tabulated enthalpies (of metal halides, carbonyls and RuO₄), all four methods put the way from the gaseous precursor to the film too far uphill, by a mean 1.6 to 1.9 eV a molecule (47% to 57% of the mean size). Their spread doesn't show this error, and how it's shared among the steps is unknown."], "members": [{"member": "Ir(111)", "rev-vdW-DF2": -0.27, "r²SCAN+rVV10": -0.36, "optB88-vdW": -0.28, "RPBE": -0.51}, {"member": "Ir(211)", "rev-vdW-DF2": -0.36, "r²SCAN+rVV10": -0.38, "optB88-vdW": -0.37, "RPBE": -0.49}], "agreement": {"margin": 0.05, "all methods but RPBE": {"on_each_member's_sign": {"agree": 2, "disagree": 0}, "on_each_pair's_order": {"agree": 0, "disagree": 0, "too_close_to_tell": 1}}, "all methods": {"on_each_member's_sign": {"agree": 2, "disagree": 0}, "on_each_pair's_order": {"agree": 0, "disagree": 0, "too_close_to_tell": 1}}, "r²SCAN+rVV10 against rev-vdW-DF2": {"on_each_member's_sign": {"agree": 2, "disagree": 0}, "on_each_pair's_order": {"agree": 0, "disagree": 0, "too_close_to_tell": 1}, "mean_difference": -0.055, "mean_absolute_difference_as_percent_of_the_mean_size": 17.5, "mean_absolute_difference_in_changes_between_members_as_percent_of_their_mean_size": 77.8}, "optB88-vdW against rev-vdW-DF2": {"on_each_member's_sign": {"agree": 2, "disagree": 0}, "on_each_pair's_order": {"agree": 1, "disagree": 0}, "mean_difference": -0.01, "mean_absolute_difference_as_percent_of_the_mean_size": 3.2, "mean_absolute_difference_in_changes_between_members_as_percent_of_their_mean_size": 0.0}, "RPBE against rev-vdW-DF2": {"on_each_member's_sign": {"agree": 2, "disagree": 0}, "on_each_pair's_order": {"agree": 0, "disagree": 0, "too_close_to_tell": 1}, "mean_difference": -0.185, "mean_absolute_difference_as_percent_of_the_mean_size": 58.7, "mean_absolute_difference_in_changes_between_members_as_percent_of_their_mean_size": 122.2}}}, {"quantity": "the barrier, as the rise from the reactants to the highest of them, the top and the products, in eV", "methods_and_checks": ["Plane-wave PAW DFT. rev-vdW-DF2 made the structures and vibrations, from starts that learned potentials proposed, and r²SCAN+rVV10, optB88-vdW and RPBE are single points on those structures. optB88-vdW is close kin to rev-vdW-DF2, so their agreement shows little, and RPBE has no dispersion, so it binds large fragments too weakly. A star marks what is adsorbed. Each fragment is alone in its cell on a clean face, where a film that grows is crowded and rough. Energies are electronic, with no zero-point energy unless they say so. Against 15 barriers of small molecules on Ru, Rh, Ir and NiAl, derived from measurements (three are those of functionals that match molecular beams, one of them RPBE), the mean absolute error was 0.41 eV (46% of the mean size) in rev-vdW-DF2, 0.50 (55%) in r²SCAN+rVV10, 0.35 (39%) in optB88-vdW and 0.16 (18%) in RPBE. On average rev-vdW-DF2 put the 7 from the gas 0.56 eV (77%) too low, the 5 splittings on the surface 0.29 eV (31%) too low and the 3 recombinations 0.28 eV (22%) too high. In rev-vdW-DF2, 29 differences between them of over 0.2 eV (0.87 on average) were 58% off, and 86% had the right sign. So rev-vdW-DF2 missed our pass mark (0.2 eV and 25%, with differences under 50% off and 85% right in sign). RPBE met it. Trends between faces are barely tested. No measured case had a halogen, a precursor or a large ligand, or was on Mo or a silicide. In all 26 whole reactions that were checked against tabulated enthalpies (of metal halides, carbonyls and RuO₄), all four methods put the way from the gaseous precursor to the film too far uphill, by a mean 1.6 to 1.9 eV a molecule (47% to 57% of the mean size). Their spread doesn't show this error, and how it's shared among the steps is unknown."], "members": [{"member": "Ir(111)", "rev-vdW-DF2": 0.11, "r²SCAN+rVV10": 0.09, "optB88-vdW": 0.11, "RPBE": 0.1}, {"member": "Ir(211)", "rev-vdW-DF2": 0.41, "r²SCAN+rVV10": 0.44, "optB88-vdW": 0.31, "RPBE": 0.23}], "agreement": {"margin": 0.05, "all methods but RPBE": {"on_each_member's_sign": {"agree": 2, "disagree": 0}, "on_each_pair's_order": {"agree": 1, "disagree": 0}}, "all methods": {"on_each_member's_sign": {"agree": 2, "disagree": 0}, "on_each_pair's_order": {"agree": 1, "disagree": 0}}, "r²SCAN+rVV10 against rev-vdW-DF2": {"on_each_member's_sign": {"agree": 2, "disagree": 0}, "on_each_pair's_order": {"agree": 1, "disagree": 0}, "mean_difference": 0.005, "mean_absolute_difference_as_percent_of_the_mean_size": 9.6, "mean_absolute_difference_in_changes_between_members_as_percent_of_their_mean_size": 16.7}, "optB88-vdW against rev-vdW-DF2": {"on_each_member's_sign": {"agree": 2, "disagree": 0}, "on_each_pair's_order": {"agree": 1, "disagree": 0}, "mean_difference": -0.05, "mean_absolute_difference_as_percent_of_the_mean_size": 19.2, "mean_absolute_difference_in_changes_between_members_as_percent_of_their_mean_size": 33.3}, "RPBE against rev-vdW-DF2": {"on_each_member's_sign": {"agree": 2, "disagree": 0}, "on_each_pair's_order": {"agree": 1, "disagree": 0}, "mean_difference": -0.095, "mean_absolute_difference_as_percent_of_the_mean_size": 36.5, "mean_absolute_difference_in_changes_between_members_as_percent_of_their_mean_size": 56.7}}}]}